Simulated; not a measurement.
{"formula": "Mg2SnS4", "space_group": "Pnma", "property": "dielectric response", "method": {"name": "r²SCAN perturbation theory, at 0 K", "program": "dft", "known_error": "In our tests against measurements, in r²SCAN, electronic permittivities of main-group and closed-shell compounds were typically 4% too high (65 crystals), and static ones under 20 were 4% off (85, mostly measured at room temperature)."}, "notes": ["The indices and the reflectance, at normal incidence, hold well below the gap and above the vibrations, and the polarisability is by Clausius and Mossotti's relation. A single permittivity is a mean over directions, and the single index and the reflectance follow from the mean electronic permittivity. The principal indices are listed lowest first, and the birefringence is their spread.", "Tensors have x along a and y in the plane of a and b, and a Born tensor is that of the atom at its site's listed position, with a row for each direction of the field. An element's sites are numbered in the structure's order.", "The listed frequencies are harmonic, at Γ and transverse, with each degenerate set given once. Stability away from Γ wasn't calculated.", "The values leave out spin–orbit coupling.", "The remaining notes are on the crystal's structure and ground state.", "The gap in r²SCAN is typically 20 to 30% too narrow, by our tests."], "caution": "Some of these results are doubtful; see the notes after them.", "values": {"static_permittivity": 10.2, "electronic_permittivity": 5.08, "ionic_permittivity": 5.13, "refractive_index": 2.25, "principal_refractive_indices": [2.183, 2.198, 2.378], "birefringence": 0.195, "reflectance_below_the_gap": 0.149, "electronic_polarisability_Å3_per_formula_unit": 21.1, "static_permittivity_tensor": [[9.45, 0, 0], [0, 10.4, 0], [0, 0, 10.8]], "electronic_permittivity_tensor": [[4.77, 0, 0], [0, 4.83, 0], [0, 0, 5.66]], "born_charges_e": [{"site": "Mg1", "mean": 2.2, "tensor": [[1.81, -0.52, 0.21], [-0.4, 2.27, -0.3], [-0.2, 0.24, 2.52]]}, {"site": "Mg2", "mean": 2.49, "tensor": [[2.78, 0, 0.13], [0, 2.37, 0], [-0.16, 0, 2.31]]}, {"site": "Sn", "mean": 2.91, "tensor": [[2.51, 0, -0.03], [0, 2.76, 0], [0.01, 0, 3.45]]}, {"site": "S1", "mean": -1.87, "tensor": [[-2.23, 0, 0.03], [0, -1.48, 0], [0.25, 0, -1.9]]}, {"site": "S2", "mean": -1.86, "tensor": [[-1.5, 0, -0.03], [0, -1.48, 0], [-0.07, 0, -2.59]]}, {"site": "S3", "mean": -1.93, "tensor": [[-1.69, 0.22, 0], [0.34, -2.22, 0.04], [-0.04, 0.23, -1.89]]}], "infrared_active_frequencies_cm-1": [61, 85, 94, 117, 126, 132, 134, 142, 152, 152, 168, 196, 198, 202, 209, 230, 231, 241, 241, 245, 256, 262, 272, 281, 300, 305, 306, 313, 349, 362, 368, 371, 393, 395, 396], "permittivity_that_each_adds": [0.01, 0.0, 0.1, 0.02, 0.13, 0.21, 0.0, 0.01, 0.04, 0.0, 0.2, 0.34, 0.1, 0.33, 0.06, 0.0, 0.51, 0.94, 0.05, 0.02, 0.16, 0.31, 0.3, 0.21, 0.12, 0.04, 0.38, 0.0, 0.19, 0.13, 0.06, 0.04, 0.02, 0.0, 0.1], "other_optical_frequencies_cm-1": [51, 72, 76, 76, 80, 87, 93, 105, 109, 115, 140, 146, 149, 156, 159, 164, 166, 173, 178, 183, 183, 185, 186, 211, 215, 228, 230, 232, 244, 244, 245, 247, 249, 262, 275, 307, 312, 344, 347, 347, 354, 356, 360, 361, 397, 398], "highest_polar_longitudinal_frequency_cm-1": 421}, "measured": ["Measured: highest zone-centre phonon 400 cm⁻¹ (Raman)."], "structure": {"cell": {"a": 13.011, "b": 7.541, "c": 6.242}, "sites": [["Mg", "4a", 0, 0, 0], ["Mg", "4c", 0.2306, 0.25, 0.4987], ["Sn", "4c", 0.41, 0.25, 0.9247], ["S", "4c", 0.0752, 0.25, 0.7511], ["S", "4c", 0.4078, 0.25, 0.3036], ["S", "8d", 0.1683, 0.5041, 0.2428]], "relaxed_in": "r²SCAN", "starting_structure": "a calculated one from the Materials Project"}, "ground_state": {"method": "r²SCAN", "program": "dft", "energy_above_hull_meV_per_atom": 10, "magnetic_order": "none"}, "notes_on_the_results": {"notes": ["The k-mesh may be coarse for the vibrations. It wasn't refined further, since a small error in their forces would change the static permittivity by under 4%.", "Of the 5.13 that the ions add to the mean permittivity, 0.94 comes from the vibration at 241 cm⁻¹ (kinetic energy 56% S and 41% Mg) and 0.51 from that at 231 cm⁻¹ (65% S and 35% Mg). The lowest vibration that adds 0.1 or more is at 94 cm⁻¹ (46% S, 35% Mg and 19% Sn), and adds 0.10. The polar vibrations' mean frequency, weighted by what each adds and taken over inverse squares, is 212 cm⁻¹.", "The lowest optical vibration's kinetic energy is 54% Sn, 35% S and 11% Mg, and the highest one's 82% S and 16% Sn.", "The structure's symmetry forbids piezoelectricity."]}, "run_times": {"this_property": ["r²SCAN DFPT Γ-point phonons, permittivity and Born charges with their ground state (28 atoms, 24 k-points, further k-points of its own for the field's response): 2.8 min on 16 vCPUs (AMD EPYC)."]}}